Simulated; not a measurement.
{"formula": "InSb", "space_group": "F-43m", "property": "the electronic permittivity and Born charges in a chosen functional, on the same structure", "method": {"name": "the electrons' response, starting from the crystal as relaxed in r²SCAN+rVV10", "program": "our DFT code", "settings": {"functional": "pbesol"}, "in_general": "Perturbation theory in the chosen functional, with no U, gives the electrons' response to a uniform field, with local fields and exchange and correlation. The structure and magnetic order stay the ground state's, so a difference between functionals is the electrons' alone. Against about 20 crystals' measurements, the mean permittivity in PBEsol was typically 10% high, in r²SCAN 4% high and in HSE06 2% off, more at narrow gaps. Our DFT code, or in a repeat VASP, gives the permittivity and the Born charges, and our own scripts impose the crystal's symmetry and the charges' sum rule, and take square roots for the indices."}, "structure": {"cell": {"a": 6.522}, "sites": [["In", "4a", 0, 0, 0], ["Sb", "4c", 0.25, 0.25, 0.25]], "relaxed_in": "r²SCAN+rVV10", "starting_structure": "a measured one from the Crystallography Open Database"}, "values": {"electronic_permittivity_in_PBEsol": null, "refractive_index_in_PBEsol": null, "birefringence_in_PBEsol": null}, "notes_on_the_results": {"notes": ["Electronic permittivity: no result. In PBEsol the crystal has no gap, or almost none, and so no permittivity."]}, "run_times": {"this_calculation": ["Our DFT code, PBEsol single point (2 atoms, 8×8×8 k-mesh): 2 s on 4 vCPUs (Intel Xeon)."]}}